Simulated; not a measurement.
{"material": "amorphous SiO₂/largely crystalline HfO₂ with an oxide layer of 50% Nb and 50% Ta", "family": "dipole layers between amorphous silica and largely crystalline hafnia", "design": {"dopant": "Nb", "codopant": "Ta", "share": 50}, "added_cations_1e14_per_cm2": {"Nb": 3.63, "Ta": 3.63}, "method": "Learned potentials made this structure. NEP89 quenched the two films, and PET-MAD relaxed them, and then, with every mass set to 25 u, melted the middle of the stack at 5000 K, held it at 3200 K for 4.5 ps, cooled it to 1400 K in 9 ps and then to 100 K, and relaxed it. r²SCAN at 500 eV (PAW, Γ point, dipole correction) then relaxed it for up to 12 steps, towards 0.12 eV/Å. Atoms tagged 0 stayed where the potentials put them, and those tagged 2 moved as one body. The undoped stacks' and crystalline oxides' values were calculated beforehand in the DFT code, with the same PAW files. A threshold shift is the vacuum step of a blank, which is the same stack with a layer of HfO₂, less this stack's.", "check_against_measurements": "This method missed its check: for six elements, differences between mean shifts were 0.32 V off, where 0.25 was allowed and predicting no change gives 0.44. That supports a large change's direction, and not its size. The other quantities are unchecked. No measured shift was compared for Nb.", "limits": "There is no silicon channel, gate metal or fixed charge, and the layer was put at the interface by hand. The potentials have no explicit long-range electrostatics. PET-MAD's energies favour large dipoles more than r²SCAN's do, so it probably exaggerates differences between layers. The slab's free faces can set its gap. The melt's height is fixed by an assumed volume for each oxide, which the added thickness mostly repeats.", "note": "This is one small glass. Its step scatters from glass to glass by 0.6 to 1.2 V, depending on the layer, so only the mean of many is a prediction. A state's shares are as the DFT code divides it among the atoms, and another division would give other shares.", "zero_of_the_shifts": "The blank only adds HfO₂ to HfO₂, which should shift nothing, yet its vacuum step lies 0.26 ± 0.05 V from that of the stack with no layer, for an unknown cause. So the zero of these shifts is unsure by about that much, and those from the blank were mostly more negative than the measured ones. This layer's mean shift is negative from the blank and positive from the stack with no layer, so the calculation doesn't show which way it moves a threshold.", "threshold_shift_of_all_cells_V": {"mean": -0.201, "standard_error": 0.067, "cells": 128, "mean_from_the_stack_with_no_layer": 0.063}, "r2SCAN": {"vacuum_step_hafnia_less_silica_eV": -1.061, "slab_gap_eV": 3.351, "highest_filled_state_shares": {"Si": 0.0, "O": 0.95, "Hf": 0.04, "Ta": 0.0, "Nb": 0.0}, "lowest_empty_state_shares": {"Si": 0.0, "O": 0.32, "Hf": 0.05, "Ta": 0.03, "Nb": 0.61}, "threshold_shift_V": -0.852, "largest_force_left_eV_per_angstrom": 0.09, "dopants": {"Nb": {"effective_coordination_number": 5.12, "oxygen_bond_angstrom": 1.949, "share_of_its_oxygens_on_Si": 0.21, "share_of_its_oxygens_on_Hf": 0.47}, "Ta": {"effective_coordination_number": 4.96, "oxygen_bond_angstrom": 1.927, "share_of_its_oxygens_on_Si": 0.22, "share_of_its_oxygens_on_Hf": 0.5}}, "Si_O_Si_bridges": 43, "oxygens_on_one_Si": 10, "O_O_bonds": 0}, "structure_from_the_learned_potentials": {"cell_angstrom": [10.5, 10.5, 30.0], "elements": "Si Si O O O O Si Si O Si Si Si O O Si O O O O O Si Si Si O Si Si O O Si Si O Si O O O O O Si Si O O O O O O O O O O O Si O Si O O O Si O O O Si O O O O O O O O Si Si O O O O O O O O Hf Hf O Hf Hf O O Hf O O Hf Hf O O O Hf O O O O O O O Hf O O Hf Hf Hf Hf O O Hf Hf O O O Hf Hf O O O O O O Hf O O Hf Hf O O O O Hf O O Hf O O O Hf O Hf O O O O O O O O Ta O O O O O O Ta Ta Nb Nb O O Ta O Nb O Nb O O O", "tags": "0101000101110111110101010110000011101111000110111011010110100001100110101222221122222221122112121212111111122221122122211121221212122111112211111111111111111111111111111111", "positions_angstrom": [[0.085, 1.847, 6.366], [1.1, 8.274, 9.459], [5.733, 1.923, 9.028], [10.064, 3.044, 10.228], [9.48, 2.924, 5.734], [9.494, 8.159, 6.306], [8.336, 3.964, 6.361], [0.285, 9.782, 11.748], [6.788, 7.422, 6.076], [2.744, 4.064, 11.017], [6.342, 2.362, 10.561], [4.692, 0.923, 12.399], [6.843, 3.628, 5.787], [5.893, 8.124, 12.238], [5.641, 8.951, 10.837], [2.112, 2.79, 11.708], [4.86, 6.405, 14.09], [9.398, 10.052, 10.963], [8.656, 5.58, 6.257], [9.636, 4.508, 18.217], [0.212, 9.227, 6.657], [10.358, 4.573, 10.638], [4.4, 2.756, 8.633], [0.734, 0.71, 12.302], [8.275, 7.118, 6.738], [8.953, 6.727, 9.58], [1.457, 9.2, 10.75], [4.267, 8.167, 5.294], [3.259, 9.254, 6.045], [3.869, 7.798, 8.413], [1.657, 8.867, 5.933], [5.261, 3.991, 6.048], [3.628, 3.938, 14.561], [7.8, 6.455, 10.676], [0.048, 8.83, 13.047], [4.216, 2.88, 5.423], [4.752, 10.246, 11.3], [6.56, 1.794, 14.547], [7.727, 5.042, 11.478], [3.508, 3.552, 9.702], [1.594, 2.156, 5.817], [10.28, 0.24, 6.17], [2.362, 7.375, 8.841], [4.797, 8.078, 9.744], [3.249, 1.013, 13.096], [8.092, 7.309, 8.358], [8.462, 1.293, 9.126], [5.068, 2.357, 11.63], [6.692, 5.237, 12.656], [3.715, 9.208, 7.615], [1.82, 1.744, 12.871], [7.016, 9.511, 10.119], [5.203, 6.975, 5.973], [6.484, 9.384, 16.821], [8.313, 3.641, 7.942], [7.292, 1.27, 11.29], [8.102, 0.238, 10.317], [0.012, 2.103, 7.967], [10.258, 7.555, 10.045], [4.516, 6.73, 7.413], [3.172, 1.799, 6.094], [5.078, 5.465, 5.348], [3.427, 1.845, 7.705], [9.311, 4.803, 11.879], [9.731, 5.319, 9.318], [3.462, 0.288, 5.537], [4.916, 3.97, 7.66], [5.763, 0.749, 13.591], [7.099, 3.805, 10.559], [9.313, 2.744, 8.835], [5.713, 7.803, 13.836], [0.502, 9.185, 8.275], [10.391, 8.06, 20.05], [4.245, 4.288, 22.893], [1.769, 2.533, 24.651], [4.578, 6.038, 24.705], [9.828, 2.531, 24.705], [1.769, 6.035, 24.651], [4.262, 4.091, 19.797], [6.223, 3.877, 20.703], [3.135, 9.535, 23.178], [7.018, 9.536, 24.649], [5.723, 7.784, 24.279], [0.471, 4.28, 24.28], [4.245, 0.786, 22.894], [1.717, 7.786, 22.692], [0.47, 7.781, 24.279], [3.367, 5.589, 17.679], [1.968, 7.845, 15.107], [0.474, 0.781, 24.28], [8.386, 9.534, 23.177], [9.88, 0.991, 20.109], [7.965, 7.668, 18.698], [9.498, 0.782, 22.893], [9.946, 1.913, 15.026], [6.968, 7.781, 22.692], [3.89, 8.746, 17.17], [1.769, 9.533, 24.651], [2.693, 7.826, 19.001], [7.019, 6.036, 24.652], [1.19, 9.159, 17.017], [2.625, 9.625, 20.952], [2.333, 4.261, 20.533], [4.897, 3.729, 17.101], [2.078, 0.406, 18.749], [9.588, 6.387, 19.335], [3.81, 9.541, 19.183], [3.134, 6.037, 23.178], [5.72, 0.784, 24.28], [4.577, 9.534, 24.704], [7.015, 2.533, 24.649], [2.19, 7.252, 17.067], [9.701, 2.59, 18.698], [9.828, 6.032, 24.702], [1.718, 4.284, 22.695], [6.72, 4.036, 18.753], [8.384, 2.531, 23.179], [8.385, 6.032, 23.177], [4.575, 2.538, 24.706], [8.032, 9.504, 21.062], [0.973, 2.902, 19.632], [0.299, 6.752, 17.586], [9.495, 4.28, 22.894], [8.126, 2.779, 21.041], [3.135, 2.536, 23.177], [6.967, 0.783, 22.693], [0.818, 5.648, 20.169], [5.72, 4.285, 24.281], [5.921, 2.129, 18.018], [6.965, 4.286, 22.695], [2.829, 2.368, 21.153], [1.718, 0.786, 22.693], [9.496, 7.783, 22.89], [6.984, 7.788, 20.483], [8.285, 6.046, 16.595], [5.886, 1.917, 20.15], [7.714, 0.892, 20.458], [4.713, 0.539, 18.081], [4.246, 7.786, 22.891], [9.828, 9.532, 24.704], [1.391, 1.02, 20.549], [8.336, 6.155, 20.974], [1.64, 7.542, 20.647], [5.445, 8.97, 20.05], [7.046, 7.687, 14.722], [10.36, 1.645, 17.058], [9.579, 3.789, 15.484], [0.432, 0.091, 15.137], [1.573, 5.234, 16.057], [9.166, 8.707, 16.114], [5.874, 6.674, 17.273], [5.004, 4.672, 13.407], [3.051, 6.064, 21.167], [6.127, 3.304, 14.211], [1.116, 2.483, 14.101], [4.822, 8.974, 14.553], [5.82, 6.031, 20.084], [1.413, 4.994, 10.784], [10.015, 5.435, 16.218], [5.236, 5.37, 18.343], [4.825, 10.007, 16.136], [1.558, 0.461, 16.823], [10.13, 6.684, 14.798], [7.834, 1.522, 18.477], [3.047, 4.04, 16.34], [3.836, 4.845, 11.927], [0.261, 8.522, 14.918], [5.997, 1.377, 16.036], [7.598, 7.846, 16.613], [2.282, 2.554, 16.964], [3.111, 0.419, 15.816], [8.132, 1.512, 14.413]]}, "structure_after_r2SCAN": {"cell_angstrom": [10.5, 10.5, 30.0], "elements": "Si Si O O O O Si Si O Si Si Si O O Si O O O O O Si Si Si O Si Si O O Si Si O Si O O O O O Si Si O O O O O O O O O O O Si O Si O O O Si O O O Si O O O O O O O O Si Si O O O O O O O O Hf Hf O Hf Hf O O Hf O O Hf Hf O O O Hf O O O O O O O Hf O O Hf Hf Hf Hf O O Hf Hf O O O Hf Hf O O O O O O Hf O O Hf Hf O O O O Hf O O Hf O O O Hf O Hf O O O O O O O O Ta O O O O O O Ta Ta Nb Nb O O Ta O Nb O Nb O O O", "tags": "0101000101110111110101010110000011101111000110111011010110100001100110101222221122222221122112121212111111122221122122211121221212122111112211111111111111111111111111111111", "positions_angstrom": [[0.085, 1.847, 6.366], [1.098, 8.269, 9.457], [5.733, 1.923, 9.028], [10.045, 3.035, 10.236], [9.48, 2.924, 5.734], [9.494, 8.159, 6.306], [8.336, 3.964, 6.361], [0.263, 9.748, 11.749], [6.788, 7.422, 6.076], [2.726, 4.028, 11.016], [6.336, 2.36, 10.561], [4.682, 0.922, 12.404], [6.843, 3.628, 5.787], [5.874, 8.131, 12.248], [5.625, 8.953, 10.844], [2.104, 2.712, 11.64], [4.809, 6.424, 14.071], [9.383, 10.038, 10.958], [8.656, 5.58, 6.257], [9.568, 4.48, 18.254], [0.212, 9.227, 6.657], [10.334, 4.56, 10.657], [4.4, 2.756, 8.633], [0.716, 0.667, 12.321], [8.275, 7.118, 6.738], [8.942, 6.722, 9.585], [1.445, 9.187, 10.752], [4.267, 8.167, 5.294], [3.259, 9.254, 6.045], [3.869, 7.798, 8.413], [1.657, 8.867, 5.933], [5.261, 3.991, 6.048], [3.603, 3.961, 14.61], [7.788, 6.451, 10.681], [0.011, 8.782, 13.03], [4.216, 2.88, 5.423], [4.733, 10.245, 11.306], [6.53, 1.789, 14.575], [7.699, 5.039, 11.483], [3.511, 3.571, 9.693], [1.594, 2.156, 5.817], [10.28, 0.24, 6.17], [2.362, 7.375, 8.841], [4.79, 8.076, 9.747], [3.241, 1.012, 13.113], [8.092, 7.309, 8.358], [8.457, 1.291, 9.12], [5.061, 2.345, 11.626], [6.656, 5.221, 12.657], [3.715, 9.208, 7.615], [1.805, 1.716, 12.85], [6.996, 9.519, 10.126], [5.203, 6.975, 5.973], [6.432, 9.336, 16.853], [8.313, 3.641, 7.942], [7.298, 1.279, 11.289], [8.094, 0.239, 10.315], [0.012, 2.103, 7.967], [10.252, 7.547, 10.036], [4.516, 6.73, 7.413], [3.172, 1.799, 6.094], [5.078, 5.465, 5.348], [3.427, 1.845, 7.705], [9.28, 4.789, 11.888], [9.717, 5.31, 9.334], [3.462, 0.288, 5.537], [4.916, 3.97, 7.66], [5.761, 0.751, 13.59], [7.085, 3.807, 10.553], [9.313, 2.744, 8.835], [5.677, 7.814, 13.844], [0.502, 9.185, 8.275], [10.311, 8.021, 20.106], [4.152, 4.287, 22.946], [1.676, 2.532, 24.703], [4.485, 6.037, 24.757], [9.734, 2.529, 24.758], [1.676, 6.034, 24.704], [4.226, 4.065, 19.852], [6.198, 3.889, 20.735], [3.042, 9.534, 23.23], [6.925, 9.535, 24.702], [5.63, 7.783, 24.332], [0.378, 4.279, 24.333], [4.152, 0.785, 22.946], [1.624, 7.784, 22.745], [0.377, 7.78, 24.332], [3.306, 5.567, 17.743], [1.908, 7.847, 15.15], [0.38, 0.78, 24.333], [8.293, 9.532, 23.23], [9.838, 1.016, 20.158], [7.906, 7.62, 18.719], [9.404, 0.781, 22.945], [9.946, 1.884, 15.008], [6.875, 7.78, 22.745], [3.839, 8.712, 17.207], [1.676, 9.532, 24.703], [2.597, 7.818, 19.036], [6.926, 6.035, 24.705], [1.102, 9.124, 17.077], [2.556, 9.622, 20.985], [2.293, 4.253, 20.557], [4.811, 3.688, 17.162], [2.041, 0.408, 18.776], [9.529, 6.347, 19.386], [3.745, 9.508, 19.209], [3.041, 6.036, 23.23], [5.627, 0.783, 24.333], [4.484, 9.533, 24.757], [6.922, 2.532, 24.702], [2.115, 7.228, 17.111], [9.694, 2.566, 18.679], [9.735, 6.03, 24.755], [1.625, 4.283, 22.747], [6.665, 4.021, 18.771], [8.291, 2.53, 23.231], [8.292, 6.031, 23.23], [4.482, 2.536, 24.758], [7.945, 9.502, 21.094], [0.954, 2.887, 19.62], [0.226, 6.718, 17.627], [9.402, 4.279, 22.946], [8.062, 2.788, 21.106], [3.042, 2.535, 23.23], [6.874, 0.782, 22.746], [0.763, 5.625, 20.203], [5.627, 4.284, 24.334], [5.881, 2.104, 18.058], [6.872, 4.284, 22.747], [2.756, 2.366, 21.204], [1.625, 0.785, 22.745], [9.403, 7.782, 22.943], [6.935, 7.78, 20.521], [8.222, 5.995, 16.563], [5.861, 1.911, 20.171], [7.7, 0.907, 20.491], [4.695, 0.495, 18.12], [4.153, 7.785, 22.944], [9.734, 9.53, 24.757], [1.35, 1.02, 20.59], [8.251, 6.118, 21.015], [1.568, 7.53, 20.697], [5.351, 8.877, 20.071], [6.998, 7.668, 14.74], [10.309, 1.564, 17.057], [9.615, 3.729, 15.57], [0.407, 0.051, 15.123], [1.547, 5.26, 16.092], [9.121, 8.659, 16.112], [5.834, 6.621, 17.268], [4.973, 4.675, 13.435], [2.981, 6.059, 21.214], [6.092, 3.301, 14.248], [1.091, 2.486, 14.056], [4.792, 8.988, 14.566], [5.77, 6.012, 20.105], [1.392, 4.961, 10.81], [9.977, 5.428, 16.236], [5.185, 5.348, 18.374], [4.78, 9.983, 16.175], [1.497, 0.411, 16.87], [10.102, 6.635, 14.793], [7.811, 1.527, 18.505], [2.99, 4.024, 16.378], [3.798, 4.797, 11.958], [0.208, 8.5, 14.913], [5.966, 1.356, 16.061], [7.551, 7.802, 16.64], [2.174, 2.534, 16.92], [3.062, 0.382, 15.867], [8.109, 1.531, 14.444]]}, "run_times": ["melt and quench of 2 cells with the learned potential PET-MAD, 64 runs (172 atoms): 2,566 to 5,999 s each on 4 vCPUs (AMD EPYC, Intel Xeon).", "r²SCAN relaxation, 128 runs (172 atoms): 135 to 1,030 s each on 16 vCPUs (AMD EPYC, Intel Xeon).", "HSE06 single point, 4 runs (172 atoms): 442 to 1,088 s each on 16 vCPUs (AMD EPYC, Intel Xeon)."]}